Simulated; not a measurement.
{"formula": "VNi3Pd2", "space_group": "Cmmm", "property": "plasma frequency and Fermi velocity", "method": {"name": "r²SCAN", "program": "The DFT code and BoltzTraP2 26.3.1", "known_error": "In our tests on 28 metals, its plasma frequencies missed the measured ones by 13% in the median and were mostly too high, most of all in the magnets Fe and FeSn, at 1.7 and 2.6 times the measured."}, "notes": ["BoltzTraP2 interpolated the bands from 1089 irreducible k-points. The sums over the Fermi surface are at 300 K, without spin–orbit coupling. The plasma frequency is Drude's, unscreened. All electrons are taken to have one mean free path λ, which isn't calculated. Correlations that make electrons heavier are left out.", "These are the figures of the magnetic order that is given, and can change much with that order."], "caution": "The crystal's structure or ground state is in some doubt; see the notes after the results.", "values": {"plasma_frequency_eV": 3.58, "rms_fermi_velocity_1e5_m_per_s": 2.68, "resistivity_times_mean_free_path_1e-16_ohm_m2": 11.7, "lowest_plasma_frequency_eV": 2.93, "highest_plasma_frequency_eV": 3.96, "resistivity_times_mean_free_path_along_best_axis_1e-16_ohm_m2": 9.73, "resistivity_times_mean_free_path_along_worst_axis_1e-16_ohm_m2": 16.0, "spin_polarisation_of_current_percent": 2}, "structure": {"cell": {"a": 3.71, "b": 10.99, "c": 3.619}, "sites": [["V", "2a", 0, 0, 0], ["Ni", "2c", 0.5, 0, 0.5], ["Ni", "4j", 0, 0.1586, 0.5], ["Pd", "4i", 0, 0.3395, 0]], "relaxed_in": "r²SCAN", "starting_structure": "a calculated one from the Alexandria database"}, "ground_state": {"method": "r²SCAN", "program": "dft", "energy_above_hull_meV_per_atom": 67, "magnetic_order": "ferrimagnetic", "kind_of_order_is_decided_in_this_method": false}, "notes_on_the_results": {"notes": ["The plasma frequency is 3.96 eV along c, 3.76 along a and 2.93 along b, with a root mean square of 3.58.", "The resistivity times λ is 9.73 × 10⁻¹⁶ Ω m² along c, 11.0 along a and 16.0 along b, with a harmonic mean of 11.7.", "The mean plasma frequency is 2.55 eV for the spin of the positive moments and 2.51 eV for the spin of the negative moments, which add in squares. In these sums the two spins have 0.52 and 0.31 states per eV and atom, with root-mean-square velocities of 2.42 and 3.06 × 10⁵ m/s. With one relaxation time, the current's spin polarisation is 2%, in favour of the spin of the positive moments.", "The remaining notes are on the crystal's structure and ground state.", "The magnetic order is undecided, since the lowest states are too close to rank with confidence. DFT often gives a metal weak moments that the real one lacks, so this one's may not be real."]}, "run_times": {"this_property": ["r²SCAN single point with band energies, 6 runs (6 atoms, 1,200 k-points, spin-polarised): from 13 s to 19 s (both of those: bands at 320 k-points) on 16 vCPUs (AMD EPYC), summing to 1.7 min.", "BoltzTraP2, band interpolation and Boltzmann transport, 3 runs (6 atoms): from 6 s (12 bands, 170 irreducible k-points) to 11 s (13 bands, 1,089 irreducible k-points) on 4 vCPUs (Intel Xeon), summing to 24 s.", "Together these used 29 vCPU-minutes."]}}